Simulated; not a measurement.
{"formula": "YMg10Ag2", "space_group": "Fmmm", "property": "surface energy and work function", "of": {"face": "(0 1 0)", "terminations": ["2 Ag, with 2 Mg at 1.00 Å beneath it as cut", "2 Mg, with 2 Mg at 0.98 Å and YMg2 at 2.54 Å beneath it as cut"]}, "method": {"name": "r²SCAN on a slab", "program": "dft", "known_error": "In our r²SCAN tests, work functions were 0.2 eV too low on average and up to 0.7 (37 faces of 16 crystals), and five elements' mean surface energies within 21% of measurement; compounds' are untested."}, "notes": ["The surface stress is rough: in our test on one face of a metal, it went from 0.8 to 1.9 N/m with the mesh and the thickness.", "The cut breaks 24.7 Mg–Mg (3.09 to 3.50 Å), 19.8 Mg–Ag (2.84 to 2.93 Å) and 4.9 Y–Ag (3.82 Å) bonds per nm², for the two new faces together.", "The slab's two sides differ, so its energy and stress are their means, and any pair of numbers is in the order of the terminations.", "The slab is bare and stoichiometric. A learned potential (PET-OMat) chose its cut and starting positions, from which r²SCAN relaxed it, with its middle held. A reconstruction may have been missed, and no other thickness was tried."], "structure": {"cell": {"a": 5.731, "b": 14.164, "c": 14.131}, "sites": [["Y", "4a", 0, 0, 0], ["Mg", "8d", 0.25, 0, 0.25], ["Mg", "16m", 0, 0.11, 0.3975], ["Mg", "16m", 0, 0.1793, 0.1667], ["Ag", "8e", 0.25, 0.25, 0]], "relaxed_in": "r²SCAN", "starting_structure": "a calculated one from the Alexandria database", "slab": {"atoms": 26, "thickness_A": 14.2, "surface_cell": {"a": 5.73, "b": 7.62, "gamma": 67.9}}}, "values": {"mean_surface_energy_J_per_m2": 0.97, "work_function_eV": [3.72, 3.57], "mean_tensile_surface_stress_averaged_over_directions_N_per_m": -0.1, "outer_atoms_move_out_from_slab_middle_A": [{"Ag": -0.46}, {"Mg": -0.13}]}, "ground_state": {"method": "r²SCAN", "program": "dft", "energy_above_hull_meV_per_atom": 19, "magnetic_order": "none"}, "notes_on_the_results": {"notes": ["Another cut of this face gives 0.96 J/m², as the mean of its two sides.", "Another cut of this face gives 0.96 J/m²."]}, "run_times": {"this_property": ["The learned potential PET-OMat, first guess at the structure, which DFT may not use (13 atoms): 5 s on 4 vCPUs (AMD EPYC).", "The learned potential PET-OMat, screening and relaxations of candidate slabs, 3 runs (at most 112 atoms): from 57 s (1 face) to 5.5 min (12 faces) on 16 vCPUs, summing to 7.7 min.", "r²SCAN relaxation in a fixed cell, 7 runs (cell with vacuum): from 30 s (26 atoms, 49 k-points, 3 steps) to 3.7 min (78 atoms, 16 k-points, 4 steps) on 16 vCPUs (Intel Xeon), summing to 9.2 min.", "r²SCAN single point, 12 runs: from 10 s (13 atoms, 10×10×10 k-mesh) to 2.1 min (39 atoms, 60 k-points, cell with vacuum) on 16 vCPUs, summing to 13 min.", "Together these used 7.9 vCPU-hours.", "These runs were for 7 cuts of its faces together."]}}